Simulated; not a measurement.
{"formula": "LiMg(NH3)2(BH4)3", "space_group": "P6_3/m", "property": "elastic stiffness", "method": {"name": "r²SCAN, from the stresses under strains of about 1% with the atoms relaxed, at 0 K", "program": "dft", "known_error": "In our tests of r²SCAN on semiconductors and insulators without moments, the bulk modulus was typically 6% from the measured one (167 crystals), and the shear modulus 4%, mostly too high (57)."}, "notes": ["The constants are the independent ones, in Voigt's notation, with x along a and y in the plane of a and b.", "The first three moduli are a polycrystal's, as Hill's means of Reuss's and Voigt's bounds, and they give the sound speeds and the Debye temperature. The hydrostatic bulk modulus is a single crystal's, in the limit of zero pressure. The minimum conductivity is Cahill's estimate of what vibrations alone would carry in the same solid fully disordered, at high temperature, and isn't the crystal's.", "An elastically stable crystal can still have unstable vibrations.", "The remaining notes are on the crystal's structure and ground state.", "The gap in r²SCAN is typically 20 to 30% too narrow, by our tests."], "values": {"bulk_modulus_GPa": 17.7, "shear_modulus_GPa": 9.2, "young_modulus_GPa": 23.5, "poisson_ratio": 0.28, "elastically_stable": true, "elastic_constants_GPa": {"C11": 33.4, "C12": 13.4, "C13": 8.6, "C33": 31.7, "C44": 7.2}, "density_g_per_cm3": 0.89, "hydrostatic_bulk_modulus_GPa": 17.6, "bulk_modulus_bounds_GPa": [17.6, 17.7], "shear_modulus_bounds_GPa": [9.0, 9.4], "universal_anisotropy_index": 0.24, "bulk_over_shear_modulus": 1.92, "young_moduli_along_x_y_z_GPa": [27.1, 27.1, 28.5], "linear_compressibilities_along_x_y_z_per_TPa": [17.3, 17.3, 22.2], "longitudinal_sound_speed_km_per_s": 5.81, "transverse_sound_speed_km_per_s": 3.22, "mean_sound_speed_km_per_s": 3.59, "debye_temperature_K": 529, "minimum_lattice_thermal_conductivity_W_per_m_K": 1.7}, "structure": {"cell": {"a": 7.778, "c": 7.845}, "sites": [["Li", "2b", 0, 0, 0], ["Mg", "2c", "1/3", "2/3", 0.25], ["B", "6h", 0.0567, 0.3061, 0.25], ["N", "4f", "1/3", "2/3", 0.5205], ["H", "6h", 0.0313, 0.4496, 0.25], ["H", "6h", 0.1247, 0.7674, 0.25], ["H", "12i", 0.0221, 0.7881, 0.6216], ["H", "12i", 0.227, 0.6921, 0.5698]], "relaxed_in": "r²SCAN", "starting_structure": "a calculated one from the Open Quantum Materials Database"}, "ground_state": {"method": "r²SCAN", "program": "dft", "energy_above_hull_meV_per_atom": 0, "magnetic_order": "none"}, "notes_on_the_results": {"notes": ["The remaining notes are on the crystal's structure and ground state.", "The crystal's relaxation began in space group P6_3 with 50 atoms in the primitive cell, and ended within 0.03 Å of the higher symmetry of space group P6_3/m."]}, "run_times": {"this_property": ["r²SCAN relaxation in a fixed cell for the elastic constants, 5 runs (50 atoms, 4×4×4 k-mesh): from 12 s (1 step) to 61 s (6 steps) on 16 vCPUs (AMD EPYC), summing to 2.9 min."]}}